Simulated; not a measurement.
{"material": "amorphous Hf₄₉Zr₃₅Si₁₆ oxide", "family": "amorphous high-κ oxides", "design": {"base": "Hf", "second": "Zr", "second_percent": 35, "third": "Si", "third_percent": 16, "fourth": null, "fourth_percent": 0, "nitrogen": 0}, "nominal_atomic_percent": {"Hf": 16.33, "O": 66.67, "Si": 5.33, "Zr": 11.67}, "method": "One cell of this glass, which learned potentials quenched from the melt and DFT then relaxed. One cell's values scatter about the glass's. Springs kept the hot anions from pairing. So fast a quench leaves more disorder than a real glass has, and the composition may really crystallise or unmix. VASP then calculated the cells in r²SCAN+rVV10 at one k-point, without spin. A cell counts as relaxed if no force is over 0.15 eV/Å. A learned potential proposes how the ions follow a strain or a field, and directions in which it slides are pinned. That can leave one cell's modulus a fifth too high. The moduli are Voigt's averages, an upper bound. Neighbours are counted within 1.32 times the cation's usual distance to its three nearest anions, and their means are over the cations. The mean bond length averages each kind of bond's median. The formation energy is from the elements' crystals and molecules, whose runs had their own cutoff and k-meshes, with no correction. The electrons' responses are plain r²SCAN's. The spectrum is of independent electrons on a finer mesh, with the empty bands raised by HSE06's shift. Tauc's line is fitted where α is 30,000 to 200,000 per cm, and no gap is given where it ends well below the cells' lowest transitions. The index is at 633 nm, from ε∞ in a finite field, with that spectrum's dispersion.", "check_against_measurements": {"summary": "Against measurements on dense films and bulk glasses of oxides and oxynitrides, this method's mean error, and its root-mean-square error in a change, were: density 1% low and 5% (45 cases); Young's modulus 18% low and 21% (29 cases); index 1% high and 3% (34 cases); dielectric constant κ 3% low and 37% (76 cases); Tauc gap 13% low and 23% (31 cases, and 1 with no value). Over amorphous materials of all sorts, they were 1% high and 2% for 50 bond lengths, and 1% high and 13% for 53 coordination numbers. No formation energy or thermal conductivity was compared.", "properties": {"density": {"bar": "met", "least_change_taken_as_resolved": "12%"}, "Young's modulus": {"bar": "missed, with an error in a change of 21% (23% among films), against a bar of 11% and 64% for predicting no change", "least_change_taken_as_resolved": "26%"}, "refractive index": {"bar": "missed, with an error in a change of 4.1% among films, against a bar of 3.5% and 19% for predicting no change", "least_change_taken_as_resolved": "7%"}, "dielectric constant κ": {"bar": "missed, with an error in a change of 37% (45% among films), against a bar of 15% and 90% for predicting no change", "least_change_taken_as_resolved": "57%"}, "Tauc gap": {"bar": "missed, with an error in a change of 23%, against a bar of 9% and 39% for predicting no change", "least_change_taken_as_resolved": "26%"}, "mean bond length": {"bar": "missed, with an error in a change of 2.7% among films, against a bar of 2% and 22% for predicting no change", "least_change_taken_as_resolved": "4%"}, "mean coordination number": {"bar": "missed, with an error in a change of 13% (15% among films), against a bar of 10% and 69% for predicting no change", "least_change_taken_as_resolved": "17%"}}}, "known_limit": "In the comparison with measurements, five of nine films with much La or Zr had a calculated κ of 1.6 to 1.8 times the measured one, though two of LaLuO₃ had a third too little. So a rise in κ that comes from adding either may not be real.", "atoms_in_the_cell": {"Hf": 17, "O": 68, "Si": 5, "Zr": 12}, "density_g_per_cm3": 7.08, "youngs_modulus_gpa": 132.726, "mean_coordination": 6.176, "mean_bond_length_angstrom": 2.075, "formation_energy_ev_per_atom": -3.585, "bulk_modulus_gpa": 105.819, "shear_modulus_gpa": 51.406, "failures": [], "structure_from_the_learned_potential": {"cubic_cell_side_angstrom": 10.796, "positions_angstrom": {"Hf": [[8.503, 0.862, 4.529], [3.193, 2.384, 7.783], [5.276, 3.81, 10.779], [10.624, 1.166, 10.268], [0.11, 4.333, 8.985], [5.352, 4.813, 7.5], [6.238, 9.571, 4.016], [4.338, 1.538, 2.18], [8.3, 9.726, 9.21], [0.787, 1.313, 3.275], [2.269, 6.811, 9.321], [1.652, 3.542, 0.805], [1.032, 9.88, 7.735], [0.591, 4.971, 3.75], [3.523, 7.735, 6.31], [5.397, 7.981, 8.868], [9.391, 9.771, 2.122]], "O": [[0.917, 3.217, 2.701], [4.121, 0.968, 6.419], [6.93, 5.229, 3.962], [6.072, 2.194, 1.234], [2.048, 7.396, 5.143], [1.817, 4.94, 10.063], [3.605, 3.007, 0.947], [6.995, 9.116, 7.856], [2.43, 4.748, 4.417], [2.625, 0.506, 3.022], [4.127, 2.806, 3.712], [4.241, 3.757, 8.947], [5.986, 9.622, 10.085], [2.152, 2.06, 9.786], [5.092, 6.273, 5.811], [9.868, 5.746, 10.615], [1.874, 9.877, 5.751], [10.489, 3.901, 5.308], [10.512, 0.762, 5.058], [1.535, 1.0, 7.465], [7.802, 2.552, 3.687], [6.469, 6.344, 8.407], [3.571, 0.203, 0.67], [9.22, 8.878, 4.016], [2.751, 8.325, 2.029], [6.714, 4.046, 9.234], [3.906, 3.695, 6.286], [0.586, 9.826, 2.935], [3.91, 6.434, 7.993], [1.876, 10.3, 9.753], [9.302, 4.873, 3.198], [5.715, 8.823, 1.932], [2.127, 8.243, 7.897], [4.558, 5.466, 0.555], [7.044, 4.229, 6.552], [7.422, 4.401, 0.742], [2.002, 2.173, 5.058], [1.118, 1.273, 1.138], [7.616, 10.558, 2.935], [8.809, 7.674, 9.024], [8.779, 6.191, 5.66], [10.009, 2.428, 8.41], [9.016, 4.931, 8.318], [0.907, 5.552, 1.715], [8.085, 9.408, 0.537], [8.772, 1.503, 0.153], [10.553, 10.097, 0.502], [4.188, 0.842, 8.935], [8.706, 2.244, 6.139], [10.458, 8.64, 6.644], [7.581, 0.716, 8.542], [5.949, 2.197, 7.489], [4.533, 9.157, 7.52], [9.637, 1.049, 2.677], [9.703, 7.513, 1.769], [10.691, 3.23, 10.717], [10.126, 10.471, 8.728], [3.818, 7.822, 10.251], [5.073, 0.311, 3.554], [1.021, 7.627, 0.038], [6.582, 7.275, 0.095], [6.79, 7.631, 4.214], [4.664, 6.401, 3.229], [10.727, 6.812, 4.122], [6.968, 10.698, 5.565], [0.543, 6.194, 8.129], [4.435, 9.041, 4.928], [1.422, 3.556, 7.575]], "Si": [[3.156, 3.402, 4.844], [3.015, 0.667, 10.01], [5.792, 6.301, 4.343], [6.575, 8.848, 0.571], [10.775, 6.633, 0.849]], "Zr": [[0.153, 2.265, 6.517], [3.427, 0.049, 4.882], [5.821, 0.147, 7.495], [1.755, 9.771, 1.15], [4.298, 7.244, 1.485], [9.625, 6.885, 7.38], [7.871, 5.768, 9.938], [8.356, 4.1, 5.023], [8.72, 6.799, 3.664], [0.522, 8.641, 4.722], [7.782, 2.737, 7.99], [8.017, 2.663, 1.583]]}}, "structure_relaxed_by_dft": {"cubic_cell_side_angstrom": 10.791, "positions_angstrom": {"Hf": [[8.501, 0.855, 4.543], [3.187, 2.391, 7.785], [5.272, 3.8, 10.777], [10.624, 1.17, 10.25], [0.107, 4.336, 8.985], [5.357, 4.797, 7.493], [6.239, 9.561, 4.017], [4.346, 1.527, 2.174], [8.294, 9.721, 9.218], [0.791, 1.32, 3.263], [2.282, 6.797, 9.31], [1.653, 3.544, 0.807], [1.036, 9.873, 7.735], [0.606, 4.987, 3.748], [3.517, 7.739, 6.301], [5.396, 7.968, 8.857], [9.381, 9.783, 2.117]], "O": [[0.95, 3.225, 2.711], [4.106, 0.968, 6.427], [6.936, 5.216, 3.954], [6.077, 2.187, 1.231], [2.042, 7.395, 5.128], [1.815, 4.94, 10.064], [3.606, 2.995, 0.952], [6.986, 9.102, 7.867], [2.447, 4.756, 4.405], [2.623, 0.505, 3.019], [4.134, 2.784, 3.719], [4.24, 3.752, 8.95], [5.975, 9.631, 10.074], [2.138, 2.055, 9.792], [5.085, 6.259, 5.806], [9.865, 5.742, 10.6], [1.889, 9.864, 5.759], [10.497, 3.905, 5.298], [10.519, 0.751, 5.053], [1.528, 1.001, 7.466], [7.797, 2.546, 3.695], [6.475, 6.331, 8.396], [3.558, 0.194, 0.677], [9.201, 8.898, 4.017], [2.737, 8.307, 2.037], [6.714, 4.039, 9.234], [3.903, 3.691, 6.289], [0.583, 9.827, 2.924], [3.92, 6.435, 7.998], [1.872, 10.293, 9.738], [9.308, 4.867, 3.189], [5.706, 8.818, 1.939], [2.126, 8.229, 7.89], [4.539, 5.468, 0.523], [7.052, 4.225, 6.55], [7.403, 4.404, 0.741], [2.006, 2.174, 5.063], [1.102, 1.272, 1.142], [7.607, 10.564, 2.936], [8.812, 7.675, 9.033], [8.786, 6.186, 5.653], [10.005, 2.432, 8.414], [9.012, 4.931, 8.311], [0.897, 5.555, 1.711], [8.072, 9.407, 0.547], [8.767, 1.498, 0.15], [10.542, 10.093, 0.49], [4.187, 0.851, 8.938], [8.716, 2.234, 6.142], [10.459, 8.635, 6.647], [7.588, 0.713, 8.526], [5.933, 2.212, 7.504], [4.528, 9.157, 7.513], [9.627, 1.061, 2.681], [9.692, 7.517, 1.764], [10.691, 3.23, 10.718], [10.119, 10.465, 8.717], [3.809, 7.836, 10.245], [5.074, 0.304, 3.557], [1.023, 7.629, 0.031], [6.566, 7.282, 0.085], [6.782, 7.617, 4.212], [4.668, 6.38, 3.21], [10.716, 6.826, 4.104], [6.96, 10.693, 5.574], [0.546, 6.195, 8.13], [4.434, 9.031, 4.918], [1.423, 3.559, 7.573]], "Si": [[3.16, 3.401, 4.841], [3.014, 0.663, 10.008], [5.788, 6.283, 4.335], [6.559, 8.857, 0.572], [10.764, 6.638, 0.841]], "Zr": [[0.152, 2.265, 6.512], [3.434, 0.055, 4.875], [5.818, 0.152, 7.493], [1.745, 9.752, 1.142], [4.288, 7.239, 1.478], [9.618, 6.883, 7.378], [7.86, 5.767, 9.932], [8.359, 4.097, 5.02], [8.712, 6.798, 3.658], [0.518, 8.65, 4.719], [7.781, 2.73, 7.999], [8.027, 2.665, 1.595]]}}, "run_times": ["melt and quench on the learned potential PET-MAD-S 1.6 (with VASP's single points, to correct its pressure), 6 runs (99 to 102 atoms): 3,709 to 6,265 s each on 4 vCPUs (AMD EPYC, Intel Xeon).", "r²SCAN+rVV10 relaxation in VASP, 6 runs (99 to 102 atoms): 245 to 2,079 s each on 16 vCPUs (AMD EPYC, Intel Xeon).", "r²SCAN response to a field in VASP, 4 runs (99 to 102 atoms): 1,450 to 2,918 s each on 16 vCPUs (AMD EPYC, Intel Xeon).", "r²SCAN+rVV10 force constants in VASP, 4 runs (99 to 102 atoms): 505 to 747 s each on 16 vCPUs (AMD EPYC, Intel Xeon).", "r²SCAN+rVV10 elastic constants in VASP, 6 runs (99 to 102 atoms): 978 to 1,506 s each on 16 vCPUs (AMD EPYC, Intel Xeon).", "HSE06 levels in VASP, 4 runs (99 to 102 atoms): 139 to 311 s each on 16 vCPUs (AMD EPYC, Intel Xeon).", "r²SCAN optical spectrum in VASP, 4 runs (99 to 102 atoms): 488 to 887 s each on 16 vCPUs (AMD EPYC, Intel Xeon)."]}